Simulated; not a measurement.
{"formula": "C12H20Cl8N2Ni3O2", "space_group": "P-1", "property": "band gap", "method": {"name": "HSE06, without phonons or spin–orbit coupling", "program": "dft", "known_error": "In our tests on 44 magnetic insulators of 3d metals, HSE06 missed the measured gap, mostly an edge of absorption, by 0.7 eV on average, and was usually too wide."}, "notes": ["Whether the gap is direct is judged in the zone of the magnetic cell, which is twice as large as the crystal's primitive cell and folds its bands.", "Excitations within a partly filled d shell can absorb light far below this gap.", "The remaining notes are on the crystal's structure and ground state.", "r²SCAN+rVV10 can choose the wrong magnetic order, or give one to a crystal that really has none."], "values": {"band_gap_eV": 4.16, "gap_type": "direct", "least_direct_gap_eV": 4.16}, "structure": {"cell": {"a": 7.533, "b": 8.318, "c": 9.391, "alpha": 85.69, "beta": 83.35, "gamma": 69.54}, "sites": [["N", "2i", 0.0603, 0.2892, 0.3056], ["H", "2i", 0.0513, 0.288, 0.1972], ["H", "2i", 0.0882, 0.2765, 0.7064], ["H", "2i", 0.2207, 0.6639, 0.3888], ["H", "2i", 0.2293, 0.6565, 0.6603], ["H", "2i", 0.2663, 0.3522, 0.9691], ["H", "2i", 0.3503, 0.2294, 0.2713], ["H", "2i", 0.353, 0.1543, 0.9559], ["H", "2i", 0.4635, 0.121, 0.6389], ["H", "2i", 0.4436, 0.3341, 0.5945], ["H", "2i", 0.4473, 0.8249, 0.5348], ["Ni", "1a", 0, 0, 0], ["Ni", "2i", 0.3804, 0.7162, 1.0028], ["C", "2i", 0.0819, 0.2805, 0.5913], ["C", "2i", 0.0929, 0.686, 0.4614], ["C", "2i", 0.1011, 0.6816, 0.6077], ["C", "2i", 0.2314, 0.2541, 0.3529], ["C", "2i", 0.2484, 0.2506, 0.4984], ["C", "2i", 0.438, 0.2176, 0.5511], ["O", "2i", 0.3611, 0.2499, 0.0057], ["Cl", "2i", 0.0712, 0.6878, 0.0058], ["Cl", "2i", 0.2263, 0.9282, 0.1737], ["Cl", "2i", 0.2743, 0.9505, 0.8292], ["Cl", "2i", 0.485, 0.4907, 0.1775]], "relaxed_in": "r²SCAN+rVV10", "starting_structure": "a measured one from the Crystallography Open Database"}, "ground_state": {"method": "r²SCAN+rVV10", "program": "dft", "energy_above_hull_meV_per_atom": 107, "band_gap_eV": 2.45, "magnetic_order": "antiferromagnetic"}, "run_times": {"this_property": ["HSE06 single point with band energies (94 atoms, 6 k-points, bands at 6 k-points, spin-polarised): 2.1 min on 32 vCPUs (AMD EPYC)."]}}